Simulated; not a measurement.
{"formula": "RhAuSb4", "space_group": "P2_1/c", "property": "Mössbauer parameters", "of": {"nucleus": "121Sb"}, "method": {"name": "r²SCAN", "program": "dft", "known_error": "In our tests its isomer shifts missed 16 measured ones by 0.5 mm/s on average, and its quadrupole couplings missed 83 measured ones of various elements, three of them Sb's, by 10% in the median."}, "notes": ["The parameters are for atoms at rest. Velocities are for the γ ray of 37.13 keV. The coupling is eQVzz, for the ground level's tabulated quadrupole moment Q of −543 mb (Stone, IAEA, INDC(NDS)-0833, 2021). A site's number counts its element's sites in the structure's order.", "The isomer shift is against InSb, from the density at the nucleus by a straight line that is fitted to the measured shifts of 16 sites. In our tests that line put InSb itself at +0.47 mm/s, and not at zero. How well it ranks similar crystals hasn't been tested.", "Spin–orbit coupling is left out, which can move the gradients at and beside Au and Sb. In our tests it moved some heavy elements' by next to nothing, and Bi's in Bi₂Se₃ by over half.", "Where the asymmetry is near 1, the signs and Vzz's axis say little."], "values": {"sites": {"Sb1": {"isomer_shift_mm_per_s": -0.7, "quadrupole_coupling_mm_per_s": 6.74, "Vzz_1e21_V_per_m2": -15.4, "asymmetry": 0.81, "Vzz_axis": "at 29° to its shortest bond (to Rh)"}, "Sb2": {"isomer_shift_mm_per_s": -1.05, "quadrupole_coupling_mm_per_s": 6.2, "Vzz_1e21_V_per_m2": -14.1, "asymmetry": 0.29, "Vzz_axis": "towards a neighbouring Rh"}}, "mean_isomer_shift_mm_per_s": -0.88}, "structure": {"cell": {"a": 6.557, "b": 6.548, "c": 6.551, "beta": 90.19}, "sites": [["Rh", "2a", 0, 0, 0], ["Au", "2d", 0.5, 0, 0.5], ["Sb", "4e", 0.1111, 0.131, 0.632], ["Sb", "4e", 0.3633, 0.6188, 0.6167]], "relaxed_in": "r²SCAN", "starting_structure": "a calculated one from the Alexandria database"}, "ground_state": {"method": "r²SCAN", "program": "dft", "energy_above_hull_meV_per_atom": 27, "magnetic_order": "none"}, "notes_on_the_results": {"notes": ["By Löwdin's projections, Sb1's valence shell holds 1.72 s and 3.30 p electrons, of which the p orbital along the axis of Vzz holds 1.18 electrons, and the two across it 1.06 each on average; Sb2's valence shell holds 1.74 s and 3.29 p electrons, of which the p orbital along the axis of Vzz holds 1.16 electrons, and the two across it 1.07 each on average. These counts move charge from anions to cations, so they compare only between sites with like neighbours, and to about 0.03 electron. In our tests an imbalance of under 0.2 electron followed the gradient poorly. In a few test crystals an s electron was worth about −19 mm/s of shift, and a p electron +1."]}, "run_times": {"this_property": ["r²SCAN single point with electric field gradients, 2 runs (12 atoms): 13 s (320 k-points) and 25 s (686 k-points) on 16 vCPUs (AMD EPYC).", "r²SCAN single point (12 atoms, 320 k-points): 22 s on 16 vCPUs (AMD EPYC).", "Together these used 16 vCPU-minutes."]}}